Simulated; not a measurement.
{"formula": "SrAu5Si2", "space_group": "Immm", "property": "relaxed structure and formation energy", "method": {"name": "r²SCAN", "program": "our DFT code", "known_error": "On alloys and other crystals with few anions or none in our tests, it missed measured formation enthalpies by 0.05 eV per atom and volumes by 1.5% on average. Its competing phases and elements may have used any of our builds. Put on one zero, their energies agreed within 0.13 meV per atom in nine of ten, but about one magnetic run in fifty ended in another state."}, "notes": ["A learned potential took the relaxation's first steps, and DFT finished it. No distortion of lower symmetry was looked for, except any that an order of spins or orbitals brings, so the crystal may be unstable against one.", "The values with spin–orbit coupling rest on a further run, with no atom moved. All the others leave it out. In our tests on six compounds, our DFT code and VASP differed by 0.01 eV per atom on average in the coupling's effect on the formation energy.", "The hull is built from a list of measured and predicted phases of these elements, in the same method. Most of those were relaxed by a learned potential and then loosely by DFT, which in a few left the potential's cell as it was.", "In our tests the cohesive energies of 22 transition metals missed by 0.4 eV per atom on average, and a compound carries its elements' errors in proportion.", "The states at the Fermi level are averaged over about 0.1 eV.", "A label such as Au1 counts that element's sites, in the structure's order.", "The formation energy is relative to fcc Sr (ferromagnetic in r²SCAN, unlike the real metal; the moments lower that metal by about 8 meV per Sr atom), fcc Au and diamond Si.", "Our list of phases has no other structure of this formula, so none was compared."], "structure": {"cell": {"a": 4.391, "b": 7.12, "c": 10.059}, "sites": [["Sr", "2a", 0, 0, 0], ["Au", "2d", 0.5, 0, 0.5], ["Au", "8l", 0, 0.2003, 0.3529], ["Si", "4j", 0.5, 0, 0.2562]], "relaxed_in": "r²SCAN", "before_relaxation": {"source": "a calculated one from the Open Quantum Materials Database", "space_group": "Immm", "cell": {"a": 4.429, "b": 7.204, "c": 10.127}, "sites": [["Sr", "2a", 0, 0, 0], ["Au", "2d", 0.5, 0, 0.5], ["Au", "8l", 0, 0.2005, 0.3527], ["Si", "4j", 0.5, 0, 0.2561]]}}, "values": {"formation_energy_eV_per_atom": -0.361, "energy_above_hull_meV_per_atom": 23, "cohesive_energy_eV_per_atom": 3.89, "band_gap_eV": 0.0, "states_at_fermi_level_per_eV_per_atom": 0.29, "unenhanced_sommerfeld_coefficient_mJ_per_K2_per_mol_of_atoms": 0.69, "density_g_per_cm3": 11.92, "volume_Å3_per_atom": 19.65, "magnetic_order": "none", "formation_energy_with_spin_orbit_eV_per_atom": -0.375, "band_gap_with_spin_orbit_eV": 0.0, "states_at_fermi_level_with_spin_orbit_per_eV_per_atom": 0.29, "dimensions_of_bonding": 3, "is_polar": false, "nearest_neighbours_Å": {"Au–Si": 2.4, "Sr–Si": 3.39}, "neighbours": {"Sr": "4 Si at 3.39 Å and 14 Au (8 at 3.40, 2 at 3.56 and 4 at 3.83 Å)", "Au1": "2 Si at 2.45 Å (180° apart), 8 Au at 3.01 Å and 2 Sr at 3.56 Å", "Au2": "3 Si (1 at 2.40 and 2 at 2.79 Å), 6 Au at 2.85 to 3.10 Å and 3 Sr (2 at 3.40 and 1 at 3.83 Å)", "Si": "7 Au (2 at 2.40, 1 at 2.45 and 4 at 2.79 Å) and 2 Sr at 3.39 Å"}, "lowest_mixture_of_other_formulas": [{"formula": "SrAu3Si", "space_group": "P4/nmm", "share_of_atoms": 0.625, "formation_energy_eV_per_atom": -0.606, "structure_is_by_analogy": true}, {"formula": "Au4Si", "space_group": "I-42m", "share_of_atoms": 0.312, "formation_energy_eV_per_atom": -0.019, "structure_is_from": "OQMD"}, {"formula": "Si", "share_of_atoms": 0.062}], "energy_above_that_mixture_meV_per_atom": 23}, "notes_on_the_results": {"notes": ["The relaxed crystal is itself among the listed phases, one from OQMD.", "No lower state came from starting with parallel spins."]}, "run_times": {"relaxation_and_ground_state": ["The learned potential PET-MAD, first guess at the structure, which DFT may not use (8 atoms): 11 s on 4 vCPUs (Intel Xeon).", "Our DFT code, r²SCAN single point, 5 runs (8 atoms): from 11 s (72 k-points, spin-polarised) to 19 s (576 k-points) on 4 vCPUs (AMD EPYC), summing to 74 s.", "Our DFT code, r²SCAN relaxation (8 atoms, 288 k-points, 5 steps): 10 s on 16 vCPUs (AMD EPYC).", "Our DFT code, r²SCAN single point with band energies (8 atoms, 288 k-points, bands at 228 k-points): 11 s on 16 vCPUs (AMD EPYC).", "Our DFT code, r²SCAN single point with density of states (8 atoms, 135 k-points, 1,080-point k-mesh for the density of states): 10 s on 16 vCPUs (AMD EPYC).", "Our DFT code, r²SCAN+SOC single point with density of states (8 atoms, 135 k-points, 1,080-point k-mesh for the density of states): 29 s on 16 vCPUs (AMD EPYC).", "Together these used 22 vCPU-minutes."]}}